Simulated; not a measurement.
{"formula": "Rh2SeSBr2", "space_group": "Cm", "property": "Bader charges", "method": {"name": "r²SCAN+rVV10, with Bader's analysis of the density", "program": "our DFT code", "known_error": "In our tests on over 100 crystals, our DFT code's and VASP's mean charges of an element differed by 0.01 e in the median, and by about 0.3 e at most, in perchlorates, where our DFT code's match a calculation with all the electrons."}, "notes": ["Sites are numbered by element in the order of the structure's list, and are given only where an element's atoms differ by 0.05 e or more.", "A Bader charge is not an oxidation state: in a salt it's usually smaller, and in an alloy it also counts how the atoms share the space.", "Our own script averages the atoms' charges, and gives any maximum of the density on a bond between two like atoms of a non-metal or metalloid to those atoms."], "caution": "The crystal's structure or ground state is in some doubt; see the notes after the results.", "values": {"mean_charges_e": {"Rh": 0.51, "Se": -0.02, "S": -0.28, "Br": -0.36}, "charges_of_unlike_sites_e": {"Rh1": 0.48, "Rh2": 0.54}, "mean_basin_volumes_Å3": {"Rh": 15.2, "Se": 24.1, "S": 22.5, "Br": 27.2}}, "structure": {"cell": {"a": 13.185, "b": 3.501, "c": 6.441, "beta": 117.88}, "sites": [["Rh", "2a", 0, 0, 0], ["Rh", "2a", 0.4958, 0, 0.4671], ["Se", "2a", 0.6101, 0, 0.2648], ["S", "2a", 0.901, 0, 0.2152], ["Br", "2a", 0.1234, 0, 0.7836], ["Br", "2a", 0.3686, 0, 0.682]], "relaxed_in": "r²SCAN+rVV10", "starting_structure": "a calculated one from the Open Quantum Materials Database"}, "ground_state": {"method": "r²SCAN+rVV10", "program": "our DFT code", "energy_above_hull_meV_per_atom": 18, "magnetic_order": "none"}, "notes_on_the_results": {"notes": ["The remaining notes are on the crystal's structure and ground state.", "In our tests on compounds of Rh, Ir, Pd, Pt or Au with oxygen or a halogen, so narrow a gap in r²SCAN+rVV10 was typically 45 to 65% narrower than HSE06's, which may itself be too wide."]}, "run_times": {"this_property": ["Our DFT code, r²SCAN+rVV10 single point with Bader charges (6 atoms, 288 k-points): 38 s on 4 vCPUs (Intel Xeon)."]}}